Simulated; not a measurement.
{"material": "amorphous Ta₀.₈Ca₀.₂O₂.₂ on GaN", "family": "amorphous insulators on GaN and silicon carbide", "design": {"channel": "GaN", "host": "Ta", "guest": "Ca", "share": 0.2, "nitrogen": 0}, "what": "band alignment of amorphous Ta₀.₈Ca₀.₂O₂.₂ on GaN(0001)", "method": "The line-up is the mean of 10 stacks in r²SCAN, and the insulator's edges are the median of 6 vibrating cells in dielectric-dependent PBE0. All were quenched with the learned potential PET-MAD. The channel's edges are HSE06's, with spin–orbit coupling. The code is our DFT code, but for the channel's lattice and spin–orbit shift and the permittivity, which are VASP's. The interfaces are abrupt, with no interlayer. A stack has a gap if r²SCAN gives it over 0.3 eV at its one k-point. The others are averaged in, and the barriers are unsound if they are the majority. The optical permittivity is from r²SCAN in VASP.", "check_against_measurements": {"summary": "Barriers for holes were compared with 18 photoemission values from three groups, mostly of simple oxides on GaN. A change of insulator within one group's values was 0.63 eV off, against 1.03 eV for predicting no change, but among the metal oxides alone it was hardly better than predicting no change. Barriers for electrons failed the same check (1.6 eV off, no better than no change), and oxynitrides, the interface's own dipole and the other properties are unchecked.", "properties": {"barrier for holes": {"bar": "missed, with an error in a change of 0.63 eV, where 0.5 was allowed and predicting no change gives 1.03", "least_change_taken_as_resolved": "0.65 eV"}}, "failed": {"barrier for electrons": "an error in a change of 1.63 eV, against a bar of 0.50 and 1.60 for predicting no change"}}, "known_limit": "Against 12 measured cases on GaN and SiC, ten of this method's conduction edges were within about 0.8 eV, as often high as low. MgO's was about 3 eV too low, and that of an oxide of Al and Ti 1.5 eV too high. So a change in the barrier for electrons between insulators was no better than predicting none.", "caveats": ["By our own rule, a cell is partly crystallised if its cations' strongest Bragg peak is over half a perfect crystal's. Glassy ones have 0.15 to 0.4 of it, and some lie between.", "The hybrid's gaps of these glasses can miss those of real films by about 2 eV either way. Silica's is 9.9 eV against a measured 8.9 (Afanas'ev and Stesmans, 2000), and MgO's barriers on GaN are 2.3 eV for holes and 0.1 for electrons, against a measured 1.2 and 2.8 (Supardan and colleagues, 2019)."], "against_photoemission": "This very pair wasn't compared. In the check's Ta₂O₅ on GaN, the insulator's conduction edge over the channel's valence edge is 0.78 eV above one group's measured value, and the barrier for holes is 0.44 eV above one group's measured value. This design may miss by another amount.", "percent_of_stacks_with_a_gap": 100.0, "channel_gap_ev": 3.154, "values": {"electron_barrier_ev": 1.271, "hole_barrier_ev": 1.177, "insulator_gap_ev": 5.602, "density_g_cm3": 6.587, "optical_permittivity": 3.856}, "standard_errors_of_sampling": {"electron_barrier_ev": 0.064, "hole_barrier_ev": 0.065, "insulator_gap_ev": 0.086, "density_g_cm3": 0.06, "optical_permittivity": 0.043}, "partly_crystallised_but_counted_with_the_rest": {"stacks": "0 of 10", "cells_of_the_glass": "0 of 6"}, "definitions": "The barrier for holes is the channel's valence edge less the insulator's, and that for electrons is the insulator's conduction edge less the channel's. By our own rule, the glass's valence edge passes over one filled level for every 20 anions, which in oxides usually puts it 0.2 to 0.7 eV under the highest, and with nitrogen can put it further. Its conduction edge passes over up to as many empty levels that are spread over fewer than ten atoms.", "run_times": ["r²SCAN and HSE06 on the channel's crystal in our DFT code (4 atoms): 11 s on 16 vCPUs (Intel Xeon).", "melt, quench and vibrations of the glass with PET-MAD, 6 runs (96 atoms): 1,748 to 2,634 s each on 4 vCPUs (AMD EPYC).", "r²SCAN relaxation of the glass in our DFT code, 6 runs (96 atoms): 156 to 643 s each on 16 vCPUs (AMD EPYC, Intel Xeon).", "levels of the glass in our DFT code, once with HSE06 and twice with dielectric-dependent PBE0, 6 runs (96 atoms): 288 to 598 s each on 16 vCPUs (Intel Xeon).", "melt and quench of the insulator on the channel with PET-MAD, 10 runs (289 atoms): 1,158 to 1,967 s each on 16 vCPUs (AMD EPYC, Intel Xeon).", "r²SCAN relaxation of the stack in our DFT code, 10 runs (379 atoms): 460 to 1,231 s each on 16 vCPUs (AMD EPYC, Intel Xeon)."]}